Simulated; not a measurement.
{"layers_of": "Me-amd", "formula": "C4H9N2", "series": "Only the coverage changes.", "abbreviations": {"Me-amd": "N,N'-dimethylacetamidinate, C4H9N2"}, "face": "Ru(10-15)", "about": "Part of a network of reactions for the thermal atomic layer deposition of Ru on itself. The slab was cut from the crystal at rev-vdW-DF2's lattice (a = 2.711, c = 4.276 Å), and is 7.2 Å thick, with its lowest 50% of atoms held. It has narrow (0001) terraces, between steps of both close-packed sorts. In rev-vdW-DF2's tests of this slab with Cl, CO and an adatom, a finer k-mesh than the energies' moved an energy of adsorption by up to 0.01 eV (0.6%), a wider cell (where the site was the same) by 0.01 eV (0.6%), and more held layers by 0.13 eV (7.0%), where the percentages are of those energies' mean size.", "method": "Plane-wave PAW DFT in our DFT code. rev-vdW-DF2 made the structures and vibrations, from starts that learned potentials proposed, and r²SCAN+rVV10, optB88-vdW and RPBE are single points on those structures. optB88-vdW is close kin to rev-vdW-DF2, so their agreement shows little. RPBE has no dispersion, so it binds large fragments too weakly, to the slab and to each other. A star marks what is adsorbed. Energies are electronic, with no zero-point energy unless they say so. PET-MAD ran with D3 dispersion. The slab is Ru100, with its lowest 50 atoms held, in a cell of 1.69 nm² by 25 Å, with a dipole correction. Its k-mesh is 2×2 shifted for structures and 2×2 shifted for energies, which are extrapolated from a Gaussian smearing of 0.2 eV. Each energy had a search for lower electronic states. rev-vdW-DF2's also tested for a magnet, and the other methods have spin only where it found one. Each layer is the lowest that was found with every copy whole and touching the slab, and with no atom of the slab over about 1.8 Å from its site. It has to repeat with the cell, so an order that doesn't fit is missed. Copies may not come within bonding distance, of about 1.25 single bonds, except by metal, Si or B atoms, or as bare P. Nothing here tests a layer against breaking up, or against a compound of the film. The cell holds only a few copies, and some counts can't pack evenly in it. So where the binding jumps, and by how much, depends on the cell as well as on the ligand. ", "known_errors": ["Against 9 binding energies of H, O and small molecules on Ru, Rh and Ir, derived from measurements, the mean absolute error was 0.33 eV (29% of the mean size) in rev-vdW-DF2, 0.49 (43%) in r²SCAN+rVV10, 0.33 (29%) in optB88-vdW and 0.29 (25%) in RPBE. In rev-vdW-DF2, all of them were too strong. RPBE's error is mostly that of NH₃ and two alkanes, which it binds too weakly or not at all. In rev-vdW-DF2, 7 differences between them of over 0.2 eV (0.61 on average) were 25% off, and 100% had the right sign. So rev-vdW-DF2 missed our pass mark (0.2 eV and 25%, with differences under 50% off and 85% right in sign). Trends between faces are barely tested. No measured case had a halogen, a precursor or a large ligand, or was on Mo or a compound.", "Against the 7 densest layers seen in vacuum on Ru and Rh, the mean absolute error was 0.10 of a layer (17% of the mean size) in rev-vdW-DF2, 0.14 (23%) in r²SCAN+rVV10, 0.10 (17%) in optB88-vdW and 0.08 (14%) in RPBE. Ours end where one more molecule binds by under 30 kT, partly at assumed temperatures, and Cl's and Br's were 56% and 31% too dense in rev-vdW-DF2, though slow sticking may limit the measured ones. Against 2 measured falls of binding with coverage on Ru, the mean absolute error was 0.18 eV (41% of the mean size) in rev-vdW-DF2, 0.15 (34%) in r²SCAN+rVV10, 0.18 (40%) in optB88-vdW and 0.07 (16%) in RPBE. So rev-vdW-DF2 met our pass mark (20% in the layers, and 0.2 eV and 50% in the falls). No measured case was of a large ligand, or on Mo or a compound.", "For 42 random fragments and faces, a search twice as long from another seed differed by 0.010 eV a copy on average over 216 counts (4% of their mean change with coverage), and 0.24 at worst, where no atom of the slab had moved by over 0.8 Å. Where one had, it was 0.037 eV a copy on average over 69 counts (11% of their mean change with coverage), and 0.23 at worst.", "In 54 random cases with no spin in the narrower cells, VASP's r²SCAN+rVV10 gave the changes in a copy's mean energy with coverage within 0.011 eV of this program's on average (2.4% of their mean size), and 0.05 eV at worst."], "search": "At each count the learned potential PET-MAD began 48 to 96 relaxations, of ordered and random arrangements and of changes to the lowest. Another learned potential also ranked the lowest, with short anneals. DFT relaxed up to 5 of each count, and a lower one may exist.", "reaction": "4 CH4(g) + 2 NH3(g) → Me-amd* + 6.5 H2(g)", "how_to_read": "A further copy's energy is the mean for those added since the row before. Structures have z from the clean slab's highest atom, and leave out H. Distances between copies leave out H.", "clean_face_in_rev-vdW-DF2": {"sides_Å": [[14.21, 0.0], [-6.46, 11.91]], "repeats_of_its_smallest_cell": 5, "work_function_eV": 4.87, "highest_atoms_Å": "Ru 11.88 3.36 -2.30; Ru 13.17 0.98 -2.30; Ru 8.00 10.51 -2.30; Ru 9.29 8.12 -2.30; Ru 10.59 5.74 -2.30; Ru -1.70 11.42 -1.58; Ru -0.40 9.03 -1.58; Ru 0.89 6.65 -1.58; Ru 2.18 4.27 -1.59; Ru 3.47 1.89 -1.58; Ru 10.59 1.12 -1.50; Ru 5.42 10.65 -1.49; Ru 6.71 8.26 -1.49; Ru 8.00 5.88 -1.50; Ru 9.29 3.50 -1.49; Ru -3.00 9.17 -0.91; Ru -1.71 6.79 -0.91; Ru -0.42 4.40 -0.91; Ru 0.88 2.02 -0.91; Ru -4.29 11.55 -0.91; Ru 7.97 1.24 -0.76; Ru 2.80 10.77 -0.77; Ru 4.09 8.39 -0.77; Ru 5.38 6.01 -0.77; Ru 6.68 3.62 -0.77; Ru 12.59 2.20 -0.15; Ru 7.42 11.73 -0.15; Ru 8.71 9.35 -0.15; Ru 10.01 6.97 -0.15; Ru 11.30 4.59 -0.15; Ru 0.31 10.96 0.00; Ru 1.61 8.58 0.00; Ru 2.90 6.20 0.00; Ru 4.19 3.81 0.00; Ru 5.48 1.43 0.00"}, "layers": [{"copies": 1, "per_nm²": 0.6, "each_further_copy_eV": {"rev-vdW-DF2": 1.91, "r²SCAN+rVV10": 2.23, "optB88-vdW": 1.8, "RPBE": 4.01, "range": "2.21 eV, 89% of their mean size (0.43 eV without RPBE)", "signs": "agree"}, "in_rev-vdW-DF2": {"copies_by_their_bonds": {"N to 1 Ru (×2)": 1}, "bonds_to_the_slab_Å": {"N–Ru": "2.03"}, "mean_bader_charge_e": -0.31, "work_function_eV": 4.16, "largest_move_of_a_slab_atom_Å": 0.05, "structure_Å": "C 8.41 7.30 2.36; N 9.36 6.40 1.71; C 9.56 5.18 2.25; C 8.73 4.74 3.43; N 10.47 4.36 1.72; C 10.74 3.08 2.37"}}, {"copies": 2, "per_nm²": 1.2, "each_further_copy_eV": {"rev-vdW-DF2": 2.34, "r²SCAN+rVV10": 2.72, "optB88-vdW": 2.19, "RPBE": 4.43, "range": "2.24 eV, 77% of their mean size (0.53 eV without RPBE)", "signs": "agree"}, "mean_of_all_copies_eV": {"rev-vdW-DF2": 2.13, "r²SCAN+rVV10": 2.47, "optB88-vdW": 2.0, "RPBE": 4.22}, "in_rev-vdW-DF2": {"copies_by_their_bonds": {"N to 1 Ru (×2)": 2}, "bonds_to_the_slab_Å": {"N–Ru": "2.03 to 2.04"}, "to_the_nearest_other_copy_Å": "5.20", "mean_bader_charge_e": -0.35, "work_function_eV": 3.67, "largest_move_of_a_slab_atom_Å": 0.08, "structure_Å": "C 8.33 7.26 2.32; N 9.31 6.37 1.69; C 9.47 5.14 2.20; C 8.57 4.65 3.31; N 10.42 4.33 1.70; C 10.64 3.03 2.33; C 1.26 6.51 2.58; N 2.21 5.61 1.90; C 2.36 4.37 2.39; C 1.43 3.87 3.48; N 3.31 3.56 1.90; C 3.52 2.27 2.56"}}, {"copies": 3, "per_nm²": 1.8, "each_further_copy_eV": {"rev-vdW-DF2": 2.44, "r²SCAN+rVV10": 2.8, "optB88-vdW": 2.25, "RPBE": 4.76, "range": "2.51 eV, 82% of their mean size (0.55 eV without RPBE)", "signs": "agree"}, "mean_of_all_copies_eV": {"rev-vdW-DF2": 2.23, "r²SCAN+rVV10": 2.58, "optB88-vdW": 2.08, "RPBE": 4.4}, "in_rev-vdW-DF2": {"copies_by_their_bonds": {"N to 1 Ru (×2)": 3}, "bonds_to_the_slab_Å": {"N–Ru": "2.02 to 2.08"}, "to_the_nearest_other_copy_Å": "3.28 to 3.92", "mean_bader_charge_e": -0.4, "work_function_eV": 3.34, "largest_move_of_a_slab_atom_Å": 0.12, "structure_Å": "C -2.56 13.68 2.60; N -1.66 12.76 1.90; C -1.58 11.49 2.34; C -2.60 10.97 3.34; N -0.64 10.67 1.87; C -0.52 9.34 2.48; C 9.89 5.15 2.40; N 10.64 4.10 1.71; C 10.54 2.84 2.13; C 9.54 2.45 3.19; N 11.31 1.88 1.57; C 11.04 0.51 2.01; C 7.84 12.82 2.78; N 7.75 11.60 1.97; C 7.78 10.41 2.56; C 7.53 10.26 4.04; N 8.01 9.31 1.83; C 7.74 8.00 2.43"}}, {"copies": 4, "per_nm²": 2.4, "each_further_copy_eV": {"rev-vdW-DF2": 2.6, "r²SCAN+rVV10": 3.04, "optB88-vdW": 2.39, "RPBE": 4.61, "range": "2.22 eV, 70% of their mean size (0.65 eV without RPBE)", "signs": "agree"}, "mean_of_all_copies_eV": {"rev-vdW-DF2": 2.32, "r²SCAN+rVV10": 2.7, "optB88-vdW": 2.16, "RPBE": 4.45}, "in_rev-vdW-DF2": {"copies_by_their_bonds": {"N to 1 Ru (×2)": 4}, "bonds_to_the_slab_Å": {"N–Ru": "2.03 to 2.09"}, "to_the_nearest_other_copy_Å": "3.28 to 3.36", "mean_bader_charge_e": -0.43, "work_function_eV": 2.95, "largest_move_of_a_slab_atom_Å": 0.11, "structure_Å": "C -2.83 13.08 2.48; N -1.52 12.67 1.95; C -0.80 11.80 2.68; C -1.11 11.57 4.14; N 0.19 11.11 2.10; C 1.07 10.31 2.95; C 9.86 5.14 2.40; N 10.62 4.09 1.71; C 10.51 2.82 2.11; C 9.45 2.42 3.11; N 11.29 1.87 1.57; C 11.02 0.50 1.99; C 1.75 6.53 2.83; N 2.78 5.84 2.06; C 3.74 5.16 2.71; C 3.88 5.34 4.21; N 4.57 4.36 2.03; C 5.80 3.93 2.69; C 7.83 12.79 2.79; N 7.73 11.59 1.96; C 7.73 10.38 2.55; C 7.45 10.23 4.03; N 7.96 9.29 1.82; C 7.66 7.98 2.40"}}, {"copies": 5, "per_nm²": 3.0, "each_further_copy_eV": {"rev-vdW-DF2": 3.07, "r²SCAN+rVV10": 3.42, "optB88-vdW": 2.9, "RPBE": 6.22, "range": "3.32 eV, 85% of their mean size (0.52 eV without RPBE)", "signs": "agree"}, "mean_of_all_copies_eV": {"rev-vdW-DF2": 2.47, "r²SCAN+rVV10": 2.84, "optB88-vdW": 2.31, "RPBE": 4.81}, "in_rev-vdW-DF2": {"copies_by_their_bonds": {"N to 1 Ru (×2)": 3, "N to 1 Ru; N to 2 Ru": 2}, "bonds_to_the_slab_Å": {"N–Ru": "2.05 to 2.28"}, "to_the_nearest_other_copy_Å": "3.10 to 3.35", "mean_bader_charge_e": -0.46, "work_function_eV": 2.63, "largest_move_of_a_slab_atom_Å": 0.13, "structure_Å": "C 5.85 8.37 1.92; N 4.49 8.22 1.43; C 3.66 7.47 2.14; C 4.12 6.82 3.43; N 2.37 7.29 1.69; C 1.36 6.75 2.60; C 4.24 11.44 2.06; N 3.01 10.95 1.45; C 2.08 10.50 2.26; C 2.30 10.45 3.75; N 0.91 10.02 1.70; C -0.24 9.68 2.54; C -5.86 10.46 2.65; N -5.27 9.35 1.94; C -4.44 8.53 2.59; C -4.14 8.77 4.06; N -3.82 7.53 1.94; C -2.74 6.85 2.66; C 9.25 4.39 2.17; N 10.56 3.94 1.70; C 11.24 3.07 2.47; C 10.80 2.85 3.90; N 12.29 2.42 1.95; C 13.21 1.74 2.86; C 6.85 1.41 2.85; N 5.69 1.81 2.08; C 4.65 2.38 2.70; C 4.43 2.22 4.18; N 3.76 3.08 1.97; C 2.43 3.27 2.54"}}, {"copies": 6, "per_nm²": 3.5, "each_further_copy_eV": {"rev-vdW-DF2": 3.78, "r²SCAN+rVV10": 4.04, "optB88-vdW": 3.59, "RPBE": 7.71, "range": "4.12 eV, 86% of their mean size (0.45 eV without RPBE)", "signs": "agree"}, "mean_of_all_copies_eV": {"rev-vdW-DF2": 2.69, "r²SCAN+rVV10": 3.04, "optB88-vdW": 2.52, "RPBE": 5.29}, "in_rev-vdW-DF2": {"copies_by_their_bonds": {"N to 1 Ru (×2)": 4, "N to 1 Ru; N to 2 Ru": 2}, "bonds_to_the_slab_Å": {"N–Ru": "2.06 to 2.31"}, "to_the_nearest_other_copy_Å": "2.95 to 3.09", "mean_bader_charge_e": -0.48, "work_function_eV": 2.54, "largest_move_of_a_slab_atom_Å": 0.16, "structure_Å": "C 5.66 9.09 1.93; N 4.47 8.46 1.39; C 3.66 7.91 2.26; C 3.98 7.96 3.74; N 2.55 7.25 1.77; C 1.69 6.55 2.72; C 6.41 0.87 2.93; N 5.76 1.85 2.08; C 5.60 3.06 2.63; C 5.98 3.29 4.08; N 5.10 4.06 1.90; C 5.28 5.39 2.45; C 3.80 11.85 2.03; N 2.81 10.94 1.50; C 1.89 10.41 2.27; C 1.87 10.44 3.78; N 0.82 9.79 1.64; C -0.27 9.25 2.45; C 9.14 4.32 2.12; N 10.48 3.91 1.68; C 11.14 3.04 2.46; C 10.66 2.83 3.88; N 12.18 2.36 1.96; C 13.01 1.58 2.88; C 3.51 -0.85 1.83; N 2.63 0.09 1.16; C 2.29 1.23 1.78; C 2.75 1.51 3.20; N 1.51 2.13 1.17; C 1.24 3.38 1.87; C -5.98 10.31 2.74; N -5.39 9.23 1.96; C -4.62 8.35 2.62; C -4.53 8.43 4.13; N -3.92 7.43 1.96; C -2.85 6.76 2.70"}}, {"copies": 7, "per_nm²": 4.1, "each_further_copy_eV": {"rev-vdW-DF2": 5.14, "r²SCAN+rVV10": 5.36, "optB88-vdW": 5.15, "RPBE": 9.59, "range": "4.45 eV, 71% of their mean size (0.22 eV without RPBE)", "signs": "agree"}, "mean_of_all_copies_eV": {"rev-vdW-DF2": 3.04, "r²SCAN+rVV10": 3.37, "optB88-vdW": 2.9, "RPBE": 5.9}, "in_rev-vdW-DF2": {"copies_by_their_bonds": {"N to 1 Ru (×2)": 4, "N to 1 Ru; N to 2 Ru": 2, "C to 1 Ru; N to 2 Ru (×2)": 1}, "bonds_to_the_slab_Å": {"C–Ru": "2.37", "N–Ru": "2.07 to 2.29"}, "to_the_nearest_other_copy_Å": "2.82 to 2.99", "mean_bader_charge_e": -0.53, "work_function_eV": 2.44, "largest_move_of_a_slab_atom_Å": 0.18, "structure_Å": "C 3.47 -0.80 1.88; N 2.59 0.11 1.17; C 2.22 1.23 1.79; C 2.55 1.36 3.27; N 1.51 2.17 1.15; C 1.17 3.41 1.82; C 9.38 2.49 1.33; N 9.29 3.74 0.60; C 8.14 4.51 0.96; C 7.60 4.30 2.36; N 8.25 5.89 0.59; C 7.30 6.70 1.32; C 5.31 8.71 2.29; N 4.12 8.28 1.59; C 3.13 7.80 2.32; C 3.10 7.78 3.82; N 2.07 7.21 1.64; C 1.03 6.53 2.42; C 4.27 11.71 1.97; N 3.10 11.09 1.41; C 2.19 10.68 2.26; C 2.38 10.93 3.74; N 1.05 10.09 1.77; C 0.01 9.71 2.71; C 10.76 4.92 3.09; N 11.59 4.17 2.15; C 12.21 3.12 2.70; C 12.29 3.00 4.21; N 12.72 2.15 1.94; C 13.40 1.06 2.60; C -6.04 9.85 2.95; N -5.21 9.13 2.01; C -4.22 8.39 2.53; C -4.01 8.38 4.03; N -3.46 7.65 1.71; C -2.10 7.30 2.07; C 6.56 1.01 2.94; N 5.65 1.81 2.14; C 5.10 2.84 2.79; C 5.25 2.95 4.30; N 4.44 3.78 2.13; C 4.07 4.94 2.91"}}, {"copies": 8, "per_nm²": 4.7, "each_further_copy_eV": {"rev-vdW-DF2": 8.44, "r²SCAN+rVV10": 9.06, "optB88-vdW": 8.18, "RPBE": 10.24, "range": "2.06 eV, 23% of their mean size (0.88 eV without RPBE)", "signs": "agree"}, "mean_of_all_copies_eV": {"rev-vdW-DF2": 3.71, "r²SCAN+rVV10": 4.08, "optB88-vdW": 3.56, "RPBE": 6.45}, "in_rev-vdW-DF2": {"copies_by_their_bonds": {"N to 1 Ru (×2)": 4, "N to 1 Ru": 1, "C to 1 Ru; H to 1 Ru; N to 2 Ru (×2)": 1, "C to 1 Ru; H to 1 Ru; N to 1 Ru": 1, "C to 1 Ru; H to 1 Ru (×2); N to 1 Ru": 1}, "bonds_to_the_slab_Å": {"C–Ru": "2.25 to 2.54", "H–Ru": "1.87 to 2.01", "N–Ru": "2.02 to 2.32"}, "to_the_nearest_other_copy_Å": "2.76 to 3.01", "mean_bader_charge_e": -0.47, "work_function_eV": 2.96, "largest_move_of_a_slab_atom_Å": 0.18, "structure_Å": "C 13.20 1.34 2.81; N 12.62 2.42 2.03; C 12.00 3.37 2.71; C 12.12 3.41 4.22; N 11.26 4.31 2.08; C 10.37 5.04 2.99; C 0.41 6.92 2.18; N 0.98 8.26 2.09; C 1.33 8.87 3.26; C 0.67 8.37 4.54; N 2.14 9.90 3.25; C 2.50 10.58 4.48; C 1.08 3.59 1.77; N 1.36 2.30 1.17; C 1.89 1.29 1.86; C 2.05 1.29 3.36; N 2.23 0.15 1.21; C 2.98 -0.80 2.01; C 4.16 3.28 2.86; N 4.79 4.13 1.88; C 5.68 5.05 2.23; C 6.27 5.00 3.62; N 6.08 5.92 1.30; C 7.08 6.88 1.64; C 8.01 3.52 1.34; N 8.96 2.74 0.55; C 9.53 1.68 1.18; C 9.16 1.33 2.58; N 10.65 1.07 0.62; C 10.91 -0.21 1.28; C 2.61 5.22 5.00; N 2.73 5.66 3.64; C 3.47 6.68 3.31; C 4.21 7.51 4.36; N 3.60 7.04 1.99; C 4.27 8.30 1.76; C 11.72 7.66 2.39; N 10.38 7.82 1.86; C 9.48 8.49 2.58; C 9.48 8.46 4.10; N 8.55 9.20 1.94; C 7.52 9.86 2.72; C 0.15 14.13 5.52; N 0.09 13.86 4.10; C -0.53 12.81 3.68; C -1.18 11.86 4.68; N -0.64 12.52 2.32; C -0.34 11.14 2.10"}}], "denser_layers": "The search stopped once further copies bound over 3.5 eV more weakly than a lone one on PET-MAD. Beyond 7 in the cell further copies bind over 3.5 eV more weakly than a lone one in rev-vdW-DF2, so those rows are forced packings. A real layer may saturate well before that.", "whether_the_methods_agree_on_further_copies": {"margin_eV": 0.05, "on_each_member's_sign": {"agree": 8, "disagree": 0}, "on_each_pair's_order": {"agree": 27, "disagree": 1}}, "run_times": ["a search for a fragment's layers with the learned potential PET-MAD (220 atoms): 7,335 s on 16 vCPUs (AMD EPYC).", "anneals by molecular dynamics, and relaxations with a learned potential, and not DFT, 8 runs (115 to 220 atoms): 124 to 149 s each on one shared H100.", "relaxations with a learned potential, and not DFT, 8 runs (115 to 220 atoms): 2 to 4 s each on one shared H100.", "rev-vdW-DF2 relaxation of a slab in our DFT code, 34 runs (100 to 220 atoms): 60 to 1,295 s each on 16 vCPUs (AMD EPYC).", "rev-vdW-DF2 single point on a slab in our DFT code, with a search for lower electronic states, 10 runs (100 to 220 atoms): 44 to 1,216 s each on 16 vCPUs (AMD EPYC, Intel Xeon).", "r²SCAN+rVV10 single point on a slab in our DFT code, with a search for lower electronic states, 9 runs (100 to 220 atoms): 226 to 549 s each on 16 vCPUs (AMD EPYC, Intel Xeon).", "optB88-vdW single point on a slab in our DFT code, with a search for lower electronic states, 9 runs (100 to 220 atoms): 54 to 117 s each on 16 vCPUs (AMD EPYC).", "RPBE single point on a slab in our DFT code, with a search for lower electronic states, 9 runs (100 to 220 atoms): 51 to 104 s each on 16 vCPUs (AMD EPYC, Intel Xeon)."]}